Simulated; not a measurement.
{"formula": "V4O5F7", "space_group": "P1", "property": "refractive index and optical absorption", "method": {"name": "r²SCAN+U by independent particles, moved to HSE06's gap, without excitons, local fields, phonons or spin–orbit coupling", "program": "dft", "known_error": "We have no test on magnets, and in our tests on 54 other crystals with direct gaps over 1.2 eV, it missed the refractive index measured below the gap by 3% on average."}, "notes": ["The onsets share the error of HSE06's gap. In our tests on seven magnetic oxides of Ti or V, HSE06's gap was 0.9 to 2.2 eV wider than the measured one.", "The remaining notes are on the crystal's structure and ground state.", "In our tests on five chlorides and bromides, the gap in r²SCAN with a U was up to 1.5 eV too narrow. We have tested no fluoride, whose gap may be several eV too narrow.", "r²SCAN+U can choose the wrong magnetic order, or give one to a crystal that really has none.", "A U can give moments to a compound with one d electron that really has none, as it does the metal SrVO₃, and VO₂, whose ions really pair."], "caution": "Some of these results are doubtful; see the notes after them.", "values": {"refractive_index_at_long_wavelengths": 1.99, "electronic_permittivity": 3.94, "refractive_index_at_589_nm": 2.09, "refractive_index_at_589_nm_by_polarisation": {"at 53° from c": 1.96, "at 36° from a": 2.04, "at 39° from b": 2.27}, "birefringence_at_long_wavelengths": 0.28, "birefringence_at_589_nm": 0.316, "abbe_number": null, "onset_of_direct_absorption_at_1_per_μm_eV": 2.82, "onset_above_band_gap_eV": 0.2, "onset_of_direct_absorption_at_10_per_μm_eV": 3.1, "direct_absorption_at_589_nm_per_μm": 0, "efficiency_of_an_ideal_solar_cell_0.5_μm_thick_by_direct_absorption_percent": 6.8}, "structure": {"cell": {"a": 5.141, "b": 5.249, "c": 8.841, "alpha": 106.07, "beta": 90.06, "gamma": 119.07}, "sites": [["V", "1a", 0, 0, 0], ["V", "1a", 0.2068, 0.5286, 0.7589], ["V", "1a", 0.456, 0.0182, 0.4888], ["V", "1a", 0.7378, 0.519, 0.2578], ["O", "1a", 0.0585, 0.3068, 0.8669], ["O", "1a", 0.0906, 0.7832, 0.8205], ["O", "1a", 0.0979, 0.805, 0.4114], ["O", "1a", 0.561, 0.301, 0.3681], ["O", "1a", 0.9531, 0.7884, 0.1122], ["F", "1a", 0.429, 0.2858, 0.0686], ["F", "1a", 0.4375, 0.3058, 0.6673], ["F", "1a", 0.47, 0.7862, 0.6158], ["F", "1a", 0.5869, 0.7973, 0.3211], ["F", "1a", 0.5841, 0.8001, 0.9048], ["F", "1a", 0.9288, 0.283, 0.5721], ["F", "1a", 0.9418, 0.304, 0.1607]], "relaxed_in": "r²SCAN+U (U = 1 eV on V)", "starting_structure": "a calculated one from the Materials Project"}, "ground_state": {"method": "r²SCAN+U", "program": "dft", "energy_above_hull_meV_per_atom": 12, "magnetic_order": "antiferromagnetic", "kind_of_order_is_decided_in_this_method": false}, "notes_on_the_results": {"notes": ["Every transition is moved up by 1.52 eV, which makes the least direct gap 2.64 eV, as in HSE06. That is also its band gap, to within 0.02 eV.", "The transition across r²SCAN+U's least direct gap is forbidden or nearly so: its Kane energy 2|p|²/m is under 0.01 eV. No transition at that point up to 3.0 eV higher has a mean Kane energy of 1 eV.", "Some polarisation reaches 1 per μm at 2.74 eV, and at 3.11 eV all of them do, a spread of 0.37 eV. The first polarisation lies at 53° from b and the last at 15° from c, 70° apart.", "Up to 10 eV, the mean ε₂, smoothed by 0.1 eV, has peaks of 3.4 at 3.6 eV and 4.9 at 6.0 eV.", "The mean index rises by 0.1191 from 656 to 486 nm, for an Abbe number of 9.2, which doesn't count, since the crystal absorbs at or near those wavelengths.", "Sunlight (AM1.5G) offers 4.8 mA/cm² above the band gap of 2.62 eV, of which a film 500 nm thick on a mirror, with no reflection at its front, absorbs 3.2. With only the radiative loss of a perfect absorber with that gap, a film's efficiency would be 6.8%. That is as uncertain as the absorption near the edge.", "The shift exceeds the gap that it corrects, so the strength of the absorption near the edge is uncertain. Where that absorption is strong, the index is uncertain too, even at long wavelengths. In a magnet one shift for all transitions is crude, and those within an ion's own shell, which colour many such crystals, are missing.", "The remaining notes are on the crystal's structure and ground state.", "Another structure of this formula, one from the Materials Project in space group P1 too but with its atoms arranged differently, lies 6 meV per atom below the crystal.", "The magnetic order is undecided, since the lowest states are too close to rank with confidence."]}, "run_times": {"this_property": ["HSE06 single point with band energies (32 atoms, 24 k-points, bands at 6 k-points, spin-polarised): 2.5 min on 16 vCPUs (AMD EPYC).", "r²SCAN+U single point with independent-particle optics (32 atoms, 128 k-points, 260 bands, k·p interpolation between the k-points, spin-polarised): 4.8 min on 16 vCPUs (AMD EPYC).", "r²SCAN+U single point with independent-particle optics (32 atoms, 128 k-points, 1 k-point for the optics, 80 empty bands, spin-polarised): 4.9 min on 16 vCPUs (AMD EPYC).", "Together these used 3.2 vCPU-hours."]}}